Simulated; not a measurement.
{"step": "Ti(N(CH3)2)3(Cp)* → Ti(cyclo[CCHCHCHCH])(N(CH3)2)3* + H*", "covered_by": "Cl*, 16 in the cell, or 8.8 a nm²", "abbreviations": {"Cp": "cyclopentadienyl, C5H5"}, "face": "C54-TiSi₂(111)", "about": "Part of a network of reactions for the thermal atomic layer deposition of TiSi2 on itself. The slab was cut from the crystal at rev-vdW-DF2's lattice (a = 4.805, b = 8.267, c = 8.541 Å), and is 6.9 Å thick, with its lowest 42% of atoms held and Si outermost. In rev-vdW-DF2 it had the lowest surface energy of 26 endings of 9 low-index faces that aren't polar, each in its smallest cell, at chemical potentials midway between those of the film's equilibria with its two neighbouring solids. In rev-vdW-DF2's tests of this slab with Cl, CO and an adatom, a finer k-mesh than the energies' moved an energy of adsorption by up to 0.01 eV (1.1%), a wider cell (where the site was the same) by 0.006 eV (0.5%), and more held layers by 0.04 eV (3.5%), where the percentages are of those energies' mean size. The film is taken to be this form of the crystal, though it may grow in another, or be amorphous.", "method": "Plane-wave PAW DFT in our DFT code. rev-vdW-DF2 made the structures and vibrations, from starts that learned potentials proposed, and r²SCAN+rVV10, optB88-vdW and RPBE are single points on those structures. optB88-vdW is close kin to rev-vdW-DF2, so their agreement shows little. RPBE has no dispersion, so it binds large fragments too weakly, to the slab and to each other. A star marks what is adsorbed. Energies are electronic, with no zero-point energy unless they say so. PET-MAD ran with D3 dispersion. The slab is Ti32Si64, with its lowest 40 atoms held, in a cell of 1.82 nm² by 30 Å, with a dipole correction. Its k-mesh is 2×2 shifted for structures and 2×2 shifted for energies, which are extrapolated from a Gaussian smearing of 0.2 eV. Each energy had a search for lower electronic states. rev-vdW-DF2's also tested for a magnet, and the other methods have spin only where it found one. In a bond or a structure the slab's atoms are marked (s) and the layer's (l), and z is from the slab's highest atom under the layer alone. Atoms count as bonded within 1.22 times the sum of their covalent radii plus 0.1 Å, and hollows of different stacking aren't told apart. Wavenumbers are with the slab held still, so by the reduced mass the stretch of a bond to one of its atoms is too low, by up to about half where that atom is much the lighter. The layer is held still too, so the stretch of a heavy atom's bond to one of its light atoms can be several times too low. The layer's copies are spectators, and whatever the equation names is added to them. Every structure has that same count, which stay whole on the slab but are arranged anew, and its energy is taken against the layer alone, as its own search arranged it, which needn't be the lowest way. What is added can squeeze the spectators into the rest of a small cell, which can cost more than on a wide face at this coverage. Only a metal atom that is added, bare or in a complex, may bond to spectators, and not if one of its ligands is their like. Any other bond to one counts as another species, and so as another step. Whether such a layer would form, or last at a process's temperature, isn't tested here. Each reactant and product is at its lowest found, in a cell of its own with the whole layer. But Ti(N(CH3)2)3(Cp)* was sought by landing the free molecule, so a lower form may lie behind a barrier. A path may pass through such a form, and the values still count from the given one.", "the_layer_alone_in_rev-vdW-DF2": {"copies_by_their_bonds": {"Cl to 1 Si": 6, "Cl to 1 Si and 1 Ti": 6, "Cl to 2 Ti": 2, "Cl to 1 Si and 2 Ti": 2}, "it_rebuilds_the_face": "It moves atoms of the slab by up to about 1.2 Å."}, "search": "The learned potential PET-MAD began 18 scans and 40 guesses with the bonds half made, tried tops in 112 further arrangements of the spectators, and refined the lowest. A further search put DFT's top on the clean face among the spectators. DFT tried only the lowest few paths, and a lower one may exist. Moves between sites, of the spectators too, are taken to be faster than the step.", "known_errors": ["Against 15 barriers of small molecules on Ru, Rh, Ir and NiAl, derived from measurements (three are those of functionals that match molecular beams, one of them RPBE), the mean absolute error was 0.41 eV (46% of the mean size) in rev-vdW-DF2, 0.50 (55%) in r²SCAN+rVV10, 0.35 (39%) in optB88-vdW and 0.16 (18%) in RPBE. On average rev-vdW-DF2 put the 7 from the gas 0.56 eV (77%) too low, the 5 splittings on the surface 0.29 eV (31%) too low and the 3 recombinations 0.28 eV (22%) too high. In rev-vdW-DF2, 29 differences between them of over 0.2 eV (0.87 on average) were 58% off, and 86% had the right sign. So rev-vdW-DF2 missed our pass mark (0.2 eV and 25%, with differences under 50% off and 85% right in sign). RPBE met it. Trends between faces are barely tested. No measured case had a halogen, a precursor or a large ligand, or was on Mo or a silicide.", "In all 26 whole reactions that were checked against tabulated enthalpies (of metal halides, carbonyls and RuO₄), all four methods put the way from the gaseous precursor to the film too far uphill, by a mean 1.6 to 1.9 eV a molecule (47% to 57% of the mean size). Their spread doesn't show this error, and how it's shared among the steps is unknown.", "That check is of clean faces. Among spectators only two values were checked, water's binding among O on Ru and CO's barrier to burning among O on Rh (with 0.44 of a layer, against the measured 0.5), and the mean absolute error was 0.18 eV (20% of the mean size) in rev-vdW-DF2, 0.33 (37%) in r²SCAN+rVV10, 0.18 (21%) in optB88-vdW and 0.27 (30%) in RPBE. These are too few for a pass.", "A lower arrangement may exist. A fragment that is no step's reactant has seldom had such a start.", "Of 161 random states and tops on covered faces, a search twice as long from another seed found one lower by over 0.1 eV for 29 (18%), by 1.12 eV at most, and only a higher one for 25. It found one for 1 of the 2 that had none.", "In 14 random cases with no spin in the narrower cells, VASP's r²SCAN+rVV10 gave the saddles' heights over their two ends within 0.008 eV of this program's on average (1.0% of their mean size), and 0.04 eV at worst."], "outcome": "The top is a saddle that was converged on DFT's forces, with a negative curvature along its mode. DFT relaxations from its two sides gave the structures before and after it. Those could stop at 0.05 eV/Å, so either may be a shelf and no true minimum.", "top_above_the_reactants_eV": {"covered": {"r²SCAN+rVV10": 2.63, "optB88-vdW": 2.69, "RPBE": 4.88}, "clean": {"rev-vdW-DF2": 1.04, "r²SCAN+rVV10": 1.11, "optB88-vdW": 1.17, "RPBE": 1.35}}, "top_above_the_free_molecule_eV": {"covered": {"r²SCAN+rVV10": 1.85, "optB88-vdW": 1.66, "RPBE": 5.25, "signs": "agree"}, "clean": {"rev-vdW-DF2": -0.19, "r²SCAN+rVV10": -0.25, "optB88-vdW": -0.21, "RPBE": 1.83}}, "rise_of_the_top_from_the_clean_face_eV": {"r²SCAN+rVV10": 2.1, "optB88-vdW": 1.87, "RPBE": 3.42, "signs": "agree"}, "rates": {"about": "By transition-state theory, at kT/h over the highest in free energy of the top and the two sides, with no tunnelling, diffusion or count of equivalent paths. Where two fragments meet, a constant is per site, and is to be multiplied by both coverages. The adsorbate's atoms vibrate harmonically on a rigid slab, with imaginary modes and those under 50 cm⁻¹ raised to that, which understates the entropy of what is loosely bound. They leave out the layer's own vibrations and the entropy of its arrangements. The products apart have no energy here, so no rise to them is counted.", "°C": [200, 300, 400], "forward": {"rev-vdW-DF2_zero_point_change_to_the_top_eV": -0.05, "rev-vdW-DF2_prefactor_over_the_top_at_300_°C_per_s": "1.1e+10", "log10_rate_constant_per_s": {"rev-vdW-DF2": [-15.2, -10.9, -7.8], "r²SCAN+rVV10": [-17.4, -12.6, -9.3], "optB88-vdW": [-18.0, -13.1, -9.7], "RPBE": [-41.3, -32.4, -26.1], "range": [26.1, 21.5, 18.3], "range_without_RPBE": [2.8, 2.2, 1.9]}}, "from_the_gas": {"about": "Of an ideal gas that is trapped at every collision, and then either leaves or takes this step, on 15 sites a nm². It assumes a free way to where the path begins, which may be a ready hole in the layer, so the real chance may be orders of magnitude lower.", "collisions_per_site_and_s_at_10_Pa": [5200.0, 4700.0, 4300.0], "log10_chance_per_collision_if_the_way_in_is_free": {"rev-vdW-DF2": [-26.5, -23.3, -21.0], "r²SCAN+rVV10": [-28.4, -24.9, -22.4], "optB88-vdW": [-26.4, -23.2, -21.0], "RPBE": [-64.6, -54.8, -47.9], "range": [38.2, 31.6, 26.9], "range_without_RPBE": [2.0, 1.7, 1.4]}}}, "in_rev-vdW-DF2": {"apart": {"Ti(N(CH3)2)3(Cp)*": "it lies clear of the slab"}, "along_the_path": {"before": {"eV_against_the_top_on_the_structures_mesh": -0.74, "parting_C35–H36_Å": 1.1, "bonded": "N to 1 Si; H to 1 Ti"}, "top": {"eV_against_the_top_on_the_structures_mesh": 0.0, "parting_C35–H36_Å": 1.64, "bonded": "N to 1 Si; C to 1 Si and 1 Ti; H to 1 Si and 1 Ti"}, "after": {"eV_against_the_top_on_the_structures_mesh": -0.38, "parting_C35–H36_Å": 2.75, "bonded": "N to 1 Si; C to 1 Si and 1 Ti; H to 1 Si and 1 Ti"}}, "at_the_top": {"bonds_to_the_slab_Å": {"N24–Si(s)": [1.97], "C35–Si(s)": [2.29], "C35–Ti(s)": [2.4], "H36–Si(s)": [1.75], "H36–Ti(s)": [1.76]}, "own_bonds_Å": {"Ti1–N6": 1.91, "C2–N6": 1.45, "N6–C7": 1.47, "Ti1–N15": 1.93, "C11–N15": 1.46, "N15–C16": 1.46, "Ti1–N24": 2.19, "C20–N24": 1.49, "N24–C25": 1.49, "Ti1–C29": 2.34, "Ti1–C31": 2.32, "C29–C31": 1.42, "Ti1–C33": 2.37, "C31–C33": 1.41, "Ti1–C35": 2.57, "C33–C35": 1.45, "Ti1–C37": 2.45, "C29–C37": 1.42, "C35–C37": 1.44}, "bader_charge_e": -0.64, "bader_charges_e": {"Ti1": 1.87, "C2": 0.34, "N6": -1.08, "C7": 0.31, "C11": 0.32, "N15": -1.09, "C16": 0.34, "C20": 0.25, "N24": -1.31, "C25": 0.27, "C29": -0.13, "C31": -0.12, "C33": -0.17, "C35": -0.46, "C37": -0.15}, "work_function_eV": {"the_layer_alone": 5.46, "with_it": 4.15}, "wavenumbers_cm-1": "800i 50 58 64 78 99 103 117 138 140 157 171 179 182 199 206 211 226 235 241 258 270 283 292 318 318 325 330 343 377 381 397 411 450 457 553 569 587 598 775 796 813 820 832 860 863 897 925 934 990 1002 1029 1030 1035 1051 1054 1056 1057 1086 1102 1104 1106 1117 1124 1126 1165 1186 1221 1232 1275 1329 1371 1383 1387 1390 1401 1403 1407 1412 1414 1417 1426 1427 1433 1434 1439 1441 1445 1450 1454 1462 1698 2871 2876 2878 2888 2908 2916 2919 2923 2933 2959 2979 3008 3020 3026 3038 3053 3066 3097 3115 3129 3140 3148", "to_the_nearest_spectators_Å": ["H5–Cl(l) 2.56", "H26–Cl(l) 2.58", "H34–Cl(l) 2.60"]}}, "notes": ["Ti(N(CH3)2)3(Cp)* is bound differently on the clean face (N to 1 Si), so the two faces' values are of unlike states.", "In RPBE the reactant lies above the free molecule at this structure, so barriers and rates from that state mean little there."], "doubts": ["Some of these results are doubtful; see the notes after them."], "notes_on_the_results": {"doubts": ["Ti(N(CH3)2)3(Cp)*, with the layer, moves an atom of the slab by about 1.81 Å, so it doesn't simply lie on the face as that was cut.", "In rev-vdW-DF2 1 of 4 starts of Ti(N(CH3)2)3(Cp)* didn't stay as they were. The lowest of those moved an atom of the surface by 1.9 Å, 0.11 eV above the given state.", "The top, with the layer, moves an atom of the slab by about 1.61 Å, so it doesn't simply lie on the face as that was cut."]}, "run_times": ["a search for a fragment's layers with the learned potential PET-MAD (128 atoms): 3,250 s on 16 vCPUs (AMD EPYC).", "anneals by molecular dynamics, and relaxations with a learned potential, and not DFT (112 atoms): 88 s on one shared H100.", "relaxations with a learned potential, and not DFT (112 atoms): 1 s on one shared H100.", "rev-vdW-DF2 relaxation of a slab in our DFT code, 5 runs (112 atoms): 82 to 555 s each on 16 vCPUs (AMD EPYC, Intel Xeon).", "rev-vdW-DF2 single point on a slab in our DFT code, with a search for lower electronic states, 4 runs (112 to 150 atoms): 50 to 311 s each on 16 vCPUs (AMD EPYC, Intel Xeon).", "a search for a fragment's poses with the learned potential PET-MAD (134 atoms): 1,696 s on 16 vCPUs (AMD EPYC).", "a search for a step's saddles with the learned potential PET-MAD, 3 runs (134 to 150 atoms): 1,453 to 4,725 s each on 16 vCPUs (AMD EPYC, Intel Xeon).", "a search for a fragment's poses among spectators with the learned potential PET-MAD (150 atoms): 2,071 s on 16 vCPUs (AMD EPYC).", "rev-vdW-DF2 search for a saddle and its ends in our DFT code, with the learned potential PET-MAD choosing the steps, 3 runs (150 atoms): 931 to 1,693 s each on 16 vCPUs (AMD EPYC, Intel Xeon).", "r²SCAN+rVV10 single point on a slab in our DFT code, with a search for lower electronic states, 2 runs (112 to 150 atoms): 189 to 278 s each on 16 vCPUs (AMD EPYC, Intel Xeon).", "optB88-vdW single point on a slab in our DFT code, with a search for lower electronic states, 2 runs (112 to 150 atoms): 35 to 59 s each on 16 vCPUs (AMD EPYC).", "RPBE single point on a slab in our DFT code, with a search for lower electronic states, 2 runs (112 to 150 atoms): 67 to 74 s each on 16 vCPUs (Intel Xeon).", "rev-vdW-DF2 force constants of an adsorbate by finite differences in our DFT code, 7 runs (150 atoms): 746 to 1,887 s each on 16 vCPUs (AMD EPYC, Intel Xeon)."]}